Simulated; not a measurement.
{"material": "amorphous SiO₂/largely crystalline HfO₂ with an oxide layer of 50% Pr and 50% Ti, at 3.6×10¹⁴ cations/cm²", "family": "thinner and thicker dipole layers between amorphous silica and largely crystalline hafnia", "design": {"dopant": "Pr", "codopant": "Ti", "share": 50, "cations": 4}, "added_cations_1e14_per_cm2": {"Pr": 1.81, "Ti": 1.81}, "method": "Learned potentials made this structure. NEP89 quenched the two films, and PET-MAD relaxed them, and then, with every mass set to 25 u, melted the middle of the stack at 5000 K, held it at 3200 K for 4.5 ps, cooled it to 1400 K in 9 ps and then to 100 K, and relaxed it. r²SCAN in our DFT code at 500 eV (PAW, Γ point, dipole correction) then relaxed it for up to 12 steps, towards 0.12 eV/Å. Atoms tagged 0 stayed where the potentials put them, and those tagged 2 moved as one body. The undoped stacks' and crystalline oxides' values were calculated beforehand in our DFT code, with the same PAW files. A threshold shift is the vacuum step of a blank, which is the same stack with a layer of HfO₂, less this stack's. The learned potential is poor for open 4f shells, so it melted La in place of Pr, and only the DFT relaxation tells the two apart. There Pr is trivalent, with its 4f electrons held in the core, so their levels are left out of the gap. The blank's layer has as many cations as this one. What HSE06 adds to the blank is taken from a blank with eight. No cell was tested for whether bonds still join the silica to the hafnia.", "check_against_measurements": "At this dose the method failed its check. With La, Al and Y, mean shifts from the blank were 0.165 V off, where predicting no shift gives 0.166, though the three came out in the measured order. From the stack with no layer, which wasn't the check's zero, they were 0.05 V off. The measured values were interpolated or scaled from other doses, and the other elements and quantities are unchecked at this one. No measured shift was compared for Pr. Measured with Ti alone, in other stacks: about +0.25 V for 1 nm of its oxide (Maeng et al., Applied Physics Letters 96, 082905, 2010).", "limits": "There is no silicon channel, gate metal or fixed charge, and the layer was put at the interface by hand. The potentials have no explicit long-range electrostatics. PET-MAD's energies favour large dipoles more than r²SCAN's do, so it probably exaggerates differences between layers. The slab's free faces can set its gap. The melt's height is fixed by an assumed volume for each oxide, which the added thickness mostly repeats.", "note": "This is one small glass. Its step scatters from glass to glass by 0.6 to 1.2 V, depending on the layer, so only the mean of many is a prediction. A state's shares are as our DFT code divides it among the atoms, and another division would give other shares.", "caution": "Some of these results are doubtful; see the notes after them.", "zero_of_the_shifts": "The blank only adds HfO₂ to HfO₂, which should shift nothing, yet its vacuum step lies 0.21 ± 0.05 V from that of the stack with no layer, for an unknown cause. So the zero of these shifts is unsure by about that much, and those from the blank were mostly more negative than the measured ones.", "threshold_shift_of_all_cells_V": {"mean": -0.266, "standard_error": 0.067, "cells": 128, "mean_from_the_stack_with_no_layer": -0.053}, "r2SCAN": {"vacuum_step_hafnia_less_silica_eV": -0.824, "slab_gap_eV": 3.664, "highest_filled_state_shares": {"O": 0.95, "Si": 0.0, "Hf": 0.03, "Pr": 0.01, "Ti": 0.0}, "lowest_empty_state_shares": {"O": 0.2, "Si": 0.0, "Hf": 0.05, "Pr": 0.0, "Ti": 0.74}, "threshold_shift_V": -0.175, "largest_force_left_eV_per_angstrom": 0.093, "dopants": {"Pr": {"effective_coordination_number": 6.33, "oxygen_bond_angstrom": 2.465, "share_of_its_oxygens_on_Si": 0.5, "share_of_its_oxygens_on_Hf": 0.79}, "Ti": {"effective_coordination_number": 4.83, "oxygen_bond_angstrom": 1.9, "share_of_its_oxygens_on_Si": 0.0, "share_of_its_oxygens_on_Hf": 1.0}}, "Si_O_Si_bridges": 46, "oxygens_on_one_Si": 5, "O_O_bonds": 0}, "structure_from_the_learned_potentials": {"cell_angstrom": [10.5, 10.5, 28.0], "elements": "O O Si O O O O Si Si O O Si O O O Si O O Si Si Si O O Si O O O Si O O Si Si O O O O O Si Si O O O Si Si O O Si O O Si O O O O O O O O O Si O Si Si O O O O Si Si O O Si O Hf O Hf O Hf Hf O O Hf Hf O O O O Hf O O O O O O O Hf O Hf O Hf O Hf O O Hf O O Hf O O O Hf O Hf O O O O O Hf O O O Hf O O O O Hf Hf O Hf Hf Hf O O O Hf O O O O O Hf O O Pr O O Pr O Ti O O Ti", "tags": "01110100010100111001001000001100110001001010111011101010000110101111011111221112112122221122211211111212211122222222111112111212122112122221122211111111111", "positions_angstrom": [[2.293, 9.936, 7.292], [7.642, 0.504, 10.219], [3.324, 8.156, 13.814], [2.884, 5.255, 11.1], [10.026, 10.475, 7.497], [8.883, 6.688, 12.275], [7.614, 9.796, 6.188], [3.198, 8.731, 6.698], [0.568, 2.601, 8.765], [3.926, 1.158, 12.562], [9.346, 1.275, 5.4], [3.82, 10.274, 11.757], [1.461, 1.271, 8.773], [9.196, 4.045, 5.532], [5.621, 3.061, 11.919], [7.005, 6.103, 9.783], [6.734, 6.894, 14.033], [6.15, 9.936, 8.344], [1.002, 10.329, 8.191], [7.085, 3.666, 11.6], [3.392, 6.002, 7.574], [3.493, 7.612, 7.85], [7.361, 4.714, 12.785], [0.441, 7.893, 5.897], [5.853, 1.203, 6.382], [0.282, 7.858, 7.539], [1.754, 5.787, 7.64], [6.083, 5.442, 6.839], [8.35, 7.094, 9.774], [4.912, 10.5, 10.529], [0.398, 6.431, 8.349], [9.341, 2.633, 6.321], [7.226, 4.509, 10.168], [3.615, 2.826, 10.396], [2.081, 8.043, 5.625], [0.166, 2.857, 7.223], [4.703, 9.292, 6.216], [2.951, 4.201, 9.851], [6.062, 10.117, 6.727], [10.09, 9.16, 5.316], [4.131, 5.332, 13.635], [6.029, 2.026, 8.843], [2.732, 5.23, 12.784], [9.2, 10.286, 6.092], [0.776, 9.396, 9.476], [1.428, 3.814, 9.393], [0.659, 9.802, 11.021], [9.614, 5.577, 7.753], [10.102, 0.507, 11.303], [4.057, 2.646, 11.96], [9.686, 2.352, 9.587], [6.267, 6.156, 8.282], [4.24, 7.71, 15.101], [4.55, 5.86, 6.372], [2.2, 10.057, 11.477], [10.116, 6.56, 5.385], [7.469, 5.895, 6.066], [5.995, 3.833, 6.843], [8.076, 2.392, 7.3], [6.143, 0.519, 9.549], [4.196, 9.054, 12.76], [9.087, 5.544, 6.177], [8.909, 1.443, 10.681], [3.85, 4.76, 8.543], [10.386, 8.466, 11.617], [1.248, 4.949, 13.531], [6.39, 6.65, 11.244], [9.578, 7.219, 10.863], [6.465, 2.39, 7.325], [8.222, 2.513, 11.693], [0.284, 6.529, 9.967], [7.263, 6.319, 12.627], [6.441, 4.839, 18.868], [8.179, 0.736, 18.552], [4.732, 0.567, 20.675], [8.224, 1.829, 22.253], [2.472, 7.015, 12.996], [1.293, 5.952, 18.468], [6.709, 3.262, 17.157], [6.47, 2.98, 22.682], [8.172, 1.941, 16.659], [5.25, 5.69, 15.196], [9.97, 4.414, 21.151], [10.184, 1.892, 18.223], [4.732, 5.817, 20.669], [9.977, 0.538, 22.628], [1.221, 0.572, 20.67], [4.726, 7.076, 22.251], [10.126, 7.137, 18.863], [7.408, 10.38, 14.453], [9.98, 8.23, 22.68], [8.228, 8.545, 20.867], [4.729, 8.544, 20.862], [6.475, 9.966, 18.966], [9.77, 8.972, 15.228], [4.725, 1.829, 22.254], [6.6, 1.952, 18.796], [4.613, 5.894, 18.447], [0.94, 7.161, 16.647], [9.036, 0.434, 15.192], [2.771, 1.946, 18.517], [1.222, 1.83, 22.252], [4.509, 9.895, 16.895], [1.221, 3.296, 20.861], [1.223, 7.08, 22.247], [4.023, 4.875, 16.742], [4.793, 2.369, 17.188], [1.126, 2.936, 14.282], [6.481, 0.539, 22.625], [4.724, 3.291, 20.859], [2.974, 5.787, 22.613], [9.977, 9.666, 21.154], [8.22, 5.822, 20.67], [2.973, 4.41, 21.148], [8.222, 3.295, 20.863], [1.216, 5.82, 20.667], [2.384, 2.522, 15.722], [3.034, 7.224, 18.197], [5.682, 6.774, 17.004], [9.947, 8.546, 17.359], [2.16, 8.872, 14.711], [2.974, 8.227, 22.679], [3.013, 9.935, 19.03], [4.769, 0.703, 18.501], [3.016, 4.694, 19.057], [6.475, 5.787, 22.626], [9.994, 4.653, 19.018], [6.474, 8.229, 22.684], [2.878, 8.719, 16.769], [6.48, 9.662, 21.156], [8.232, 0.572, 20.672], [1.274, 0.62, 18.63], [8.391, 5.958, 18.551], [6.473, 4.414, 21.153], [10.214, 3.6, 15.477], [9.972, 2.981, 22.68], [2.974, 0.538, 22.621], [8.226, 7.077, 22.255], [2.973, 2.978, 22.678], [8.268, 7.387, 17.166], [1.22, 9.84, 17.082], [1.226, 8.546, 20.857], [9.971, 5.788, 22.623], [2.977, 9.662, 21.154], [8.401, 4.515, 17.179], [1.261, 4.293, 17.321], [6.575, 8.768, 15.922], [9.963, 9.9, 19.052], [8.44, 9.995, 17.013], [0.343, 7.206, 14.288], [2.9, 3.396, 12.836], [3.066, 3.269, 17.205], [10.484, 1.344, 14.091], [6.271, 4.075, 15.433], [10.007, 3.514, 17.258]]}, "structure_after_r2SCAN": {"cell_angstrom": [10.5, 10.5, 28.0], "elements": "O O Si O O O O Si Si O O Si O O O Si O O Si Si Si O O Si O O O Si O O Si Si O O O O O Si Si O O O Si Si O O Si O O Si O O O O O O O O O Si O Si Si O O O O Si Si O O Si O Hf O Hf O Hf Hf O O Hf Hf O O O O Hf O O O O O O O Hf O Hf O Hf O Hf O O Hf O O Hf O O O Hf O Hf O O O O O Hf O O O Hf O O O O Hf Hf O Hf Hf Hf O O O Hf O O O O O Hf O O Pr O O Pr O Ti O O Ti", "tags": "01110100010100111001001000001100110001001010111011101010000110101111011111221112112122221122211211111212211122222222111112111212122112122221122211111111111", "positions_angstrom": [[2.293, 9.936, 7.292], [7.656, 0.53, 10.21], [3.436, 8.308, 13.623], [2.912, 5.361, 10.956], [10.026, 10.475, 7.497], [8.965, 6.753, 12.193], [7.614, 9.796, 6.188], [3.198, 8.731, 6.698], [0.568, 2.601, 8.765], [3.988, 1.266, 12.523], [9.346, 1.275, 5.4], [3.857, 10.402, 11.688], [1.461, 1.271, 8.773], [9.196, 4.045, 5.532], [5.704, 3.151, 11.792], [7.092, 6.166, 9.721], [6.852, 7.116, 13.864], [6.15, 9.936, 8.344], [1.002, 10.329, 8.191], [7.176, 3.754, 11.539], [3.392, 6.002, 7.574], [3.493, 7.612, 7.85], [7.414, 4.83, 12.705], [0.441, 7.893, 5.897], [5.853, 1.203, 6.382], [0.282, 7.858, 7.539], [1.754, 5.787, 7.64], [6.083, 5.442, 6.839], [8.422, 7.197, 9.693], [4.899, 10.609, 10.449], [0.398, 6.431, 8.349], [9.341, 2.633, 6.321], [7.369, 4.584, 10.108], [3.616, 2.852, 10.369], [2.081, 8.043, 5.625], [0.166, 2.857, 7.223], [4.703, 9.292, 6.216], [2.946, 4.213, 9.814], [6.062, 10.117, 6.727], [10.09, 9.16, 5.316], [4.297, 5.576, 13.354], [6.029, 2.026, 8.843], [2.847, 5.425, 12.617], [9.2, 10.286, 6.092], [0.812, 9.391, 9.469], [1.418, 3.814, 9.393], [0.713, 9.862, 10.999], [9.614, 5.577, 7.753], [10.103, 0.511, 11.249], [4.151, 2.743, 11.906], [9.681, 2.364, 9.563], [6.267, 6.156, 8.282], [4.329, 7.884, 14.924], [4.55, 5.86, 6.372], [2.238, 10.178, 11.44], [10.116, 6.56, 5.385], [7.469, 5.895, 6.066], [5.995, 3.833, 6.843], [8.076, 2.392, 7.3], [6.169, 0.539, 9.53], [4.344, 9.157, 12.582], [9.087, 5.544, 6.177], [8.916, 1.47, 10.672], [3.85, 4.76, 8.543], [10.48, 8.502, 11.595], [1.366, 5.14, 13.326], [6.462, 6.739, 11.143], [9.643, 7.29, 10.8], [6.465, 2.39, 7.325], [8.275, 2.572, 11.673], [0.329, 6.537, 9.957], [7.349, 6.429, 12.509], [6.633, 5.073, 18.524], [8.365, 0.999, 18.175], [4.933, 0.848, 20.289], [8.425, 2.11, 21.868], [2.57, 7.189, 12.796], [1.46, 6.235, 18.104], [6.89, 3.514, 16.836], [6.671, 3.261, 22.297], [8.319, 2.179, 16.305], [5.391, 5.902, 14.948], [10.171, 4.696, 20.766], [10.363, 2.168, 17.862], [4.933, 6.098, 20.284], [10.178, 0.82, 22.242], [1.422, 0.854, 20.285], [4.927, 7.358, 21.865], [10.286, 7.419, 18.5], [7.554, 10.585, 14.064], [10.181, 8.511, 22.295], [8.429, 8.826, 20.482], [4.93, 8.825, 20.477], [6.669, 10.208, 18.585], [9.926, 9.236, 14.885], [4.926, 2.11, 21.868], [6.772, 2.198, 18.452], [4.785, 6.154, 18.121], [1.134, 7.431, 16.334], [9.152, 0.663, 14.825], [2.983, 2.214, 18.265], [1.423, 2.111, 21.867], [4.736, 10.149, 16.53], [1.422, 3.578, 20.475], [1.424, 7.361, 21.862], [4.167, 5.13, 16.426], [4.953, 2.627, 16.849], [1.276, 3.106, 14.039], [6.682, 0.82, 22.24], [4.925, 3.572, 20.473], [3.175, 6.068, 22.227], [10.178, 9.948, 20.769], [8.421, 6.104, 20.285], [3.174, 4.691, 20.763], [8.423, 3.577, 20.477], [1.417, 6.101, 20.282], [2.442, 2.666, 15.551], [3.225, 7.481, 17.892], [5.91, 6.985, 16.721], [10.124, 8.832, 17.003], [2.287, 9.105, 14.437], [3.175, 8.508, 22.293], [3.196, 10.181, 18.608], [4.966, 0.964, 18.129], [3.193, 4.932, 18.686], [6.676, 6.068, 22.241], [10.173, 4.943, 18.637], [6.675, 8.51, 22.299], [3.06, 9.004, 16.508], [6.681, 9.944, 20.771], [8.433, 0.853, 20.286], [1.453, 0.915, 18.25], [8.55, 6.23, 18.168], [6.674, 4.695, 20.768], [10.322, 3.826, 15.135], [10.173, 3.262, 22.295], [3.175, 0.819, 22.236], [8.427, 7.358, 21.869], [3.174, 3.26, 22.293], [8.464, 7.643, 16.768], [1.383, 10.121, 16.729], [1.428, 8.828, 20.471], [10.172, 6.07, 22.237], [3.178, 9.944, 20.768], [8.569, 4.776, 16.812], [1.432, 4.586, 16.953], [6.736, 8.998, 15.625], [10.15, 10.191, 18.669], [8.58, 10.238, 16.648], [0.489, 7.394, 14.037], [3.062, 3.572, 12.78], [3.233, 3.514, 16.938], [10.653, 1.55, 13.755], [6.396, 4.282, 15.128], [10.185, 3.793, 16.909]]}, "notes_on_the_results": {"known_limit": "Where our DFT code holds a lanthanide's 4f shell in the core, it uses pslibrary's PAW files with an added f projector. That projector was set by agreement with VASP, so a repeat in VASP isn't wholly independent. "}, "run_times": ["melt and quench of 2 cells with the learned potential PET-MAD, 64 runs (155 atoms): 2,982 to 7,378 s each on 4 vCPUs (AMD EPYC, Intel Xeon).", "r²SCAN relaxation in our DFT code, 128 runs (155 atoms): 131 to 1,157 s each on 16 vCPUs (AMD EPYC, Intel Xeon).", "HSE06 single point in our DFT code, 4 runs (155 atoms): 582 to 663 s each on 16 vCPUs (AMD EPYC)."]}